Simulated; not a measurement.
{"formula": "Sc2FeRu3", "space_group": "R-3m", "property": "Bader charges", "method": {"name": "r²SCAN, with Bader's analysis of the density", "program": "our DFT code", "known_error": "In our tests on over 100 crystals, our DFT code's and VASP's mean charges of an element differed by 0.01 e in the median, and by about 0.3 e at most, in perchlorates, where our DFT code's match a calculation with all the electrons."}, "notes": ["A Bader charge is not an oxidation state: in a salt it's usually smaller, and in an alloy it also counts how the atoms share the space.", "Our own script averages the atoms' charges, and gives any maximum of the density on a bond between two like atoms of a non-metal or metalloid to those atoms.", "Electrons between the atoms, as in an electride, count as an atom's unless the density has a maximum there.", "The remaining notes are on the crystal's structure and ground state.", "r²SCAN puts the magnetic metals Cr, Fe and Co too low in energy beside many of their compounds, so one that has been made can seem unstable, most of all where that element is among its competing phases.", "r²SCAN can give a metal moments that are too large, or that the real one lacks, and can choose the wrong order."], "structure": {"cell": {"a": 5.208, "c": 12.104}, "sites": [["Sc", "6c", 0, 0, 0.3749], ["Fe", "3a", 0, 0, 0], ["Ru", "9d", 0.5, 0, 0.5]], "relaxed_in": "r²SCAN", "starting_structure": "a calculated one from the Alexandria database"}, "values": {"mean_charges_e": {"Sc": 1.56, "Fe": -0.04, "Ru": -1.03}, "mean_basin_volumes_Å3": {"Sc": 10.8, "Fe": 13.5, "Ru": 19.9}}, "ground_state": {"method": "r²SCAN", "program": "our DFT code", "energy_above_hull_meV_per_atom": 24, "magnetic_order": "ferromagnetic"}, "run_times": {"this_property": ["Our DFT code, r²SCAN single point with Bader charges (6 atoms, 1,024 k-points, spin-polarised): 57 s on 4 vCPUs (AMD EPYC)."]}}